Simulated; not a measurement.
{"material": "amorphous Si₅₈H₃₇O₅ at 1.886 g/cm³", "family": "covalent amorphous films", "design": {"base": "Si", "second": "O", "second_percent": 5, "third": "H", "third_percent": 37, "fourth": null, "fourth_percent": 0, "packing": 88}, "nominal_atomic_percent": {"H": 37.0, "O": 5.0, "Si": 58.0}, "method": "Learned potentials (NEPs) cooled 6 melts of about 135 atoms (starting temperature 2100 to 2400 K) at 4.7 to 21 K/ps, at the design's density. Of several coolings of each, the amorphous one of lowest energy was annealed by the learned potential PET-MAD. The amorphous ones were 6 from NEP89. r²SCAN+rVV10 then relaxed each glass's atoms at 0 K. Springs hindered gas molecules from forming while it was hot, and O from bonding to C or H. The density is an input. So fast a quench leaves far more dangling bonds than a real film has, and the composition may really crystallise or unmix. VASP then calculated the cells in r²SCAN+rVV10 at one k-point, without spin. A cell counts as relaxed if no force is over 0.15 eV/Å. A learned potential proposes how the ions follow a strain or a field, and directions in which it slides are pinned. That can leave one cell's modulus a fifth too high. The moduli are Voigt's averages, an upper bound. Neighbours are counted within 0.4 Å of the sum of their covalent radii but not across four-membered rings, and their means are over the atoms other than hydrogen. The mean bond length averages each kind of bond's median, and leaves out bonds to hydrogen. The formation energy is from the elements' crystals and molecules, whose runs had their own cutoff and k-meshes, with no correction. The electrons' responses are plain r²SCAN's. The spectrum is of independent electrons on a finer mesh, with the empty bands raised by HSE06's shift. The index is at 633 nm, from ε∞ in a finite field, with that spectrum's dispersion. A defect's absorption can pull a cell's index below √ε∞.", "check_against_measurements": {"summary": "Against measurements on deposited films, at their measured densities, this method's mean error, and its root-mean-square error in a change, were: Young's modulus 15% high and 31% (9 cases, and 4 with no value); index 31% high and 76% (10 cases, and 7 with no value); dielectric constant κ 4% low and 23% (13 cases, and 1 with no value). Over amorphous materials of all sorts, they were 1% high and 2% for 50 bond lengths, and 1% high and 13% for 53 coordination numbers. The index did no better than predicting no change. No formation energy or thermal conductivity was compared.", "properties": {"Young's modulus": {"bar": "missed, with an error in a change of 31%, against a bar of 22% and 143% for predicting no change", "least_change_taken_as_resolved": "37%"}, "dielectric constant κ": {"bar": "missed, with an error in a change of 23%, against a bar of 15% and 40% for predicting no change", "least_change_taken_as_resolved": "27%"}, "mean bond length": {"bar": "missed, with an error in a change of 2.7% among films, against a bar of 2% and 22% for predicting no change", "least_change_taken_as_resolved": "4%"}, "mean coordination number": {"bar": "missed, with an error in a change of 13% (15% among films), against a bar of 10% and 69% for predicting no change", "least_change_taken_as_resolved": "17%"}}, "failed": {"refractive index": "an error in a change of 76%, against a bar of 3.5% and 18% for predicting no change"}}, "caution": "Some of these results are doubtful; see the notes after them.", "density_g_per_cm3": {"mean": 1.886, "standard_error": 0.0, "cells": 6}, "youngs_modulus_gpa": {"mean": 54.295, "standard_error": 1.634, "cells": 6}, "mean_coordination": {"mean": 3.828, "standard_error": 0.006, "cells": 6}, "mean_bond_length_angstrom": {"mean": 2.276, "standard_error": 0.002, "cells": 6}, "formation_energy_ev_per_atom": {"mean": -0.049, "standard_error": 0.005, "cells": 6}, "pressure_gpa": {"mean": 1.275, "standard_error": 0.162, "cells": 6}, "reuss_lower_bound_on_youngs_modulus_gpa": 48.504, "neighbours": {"H": {"Si": {"number": 1.007, "median_distance_angstrom": 1.487}}, "O": {"Si": {"number": 2.0, "median_distance_angstrom": 1.639}}, "Si": {"H": {"number": 0.643, "median_distance_angstrom": 1.487}, "O": {"number": 0.174, "median_distance_angstrom": 1.639}, "Si": {"number": 3.17, "median_distance_angstrom": 2.346}}}, "notes_on_the_results": {"remarks": ["Cell 1 gave no response to a field. Its ε∞ was very uneven or far too large, as a level in the gap can make it, and is left out.", "Cell 3 gave no response to a field. Its gap in r²SCAN is under 0.25 eV, which is too narrow for a finite field.", "Cell 4 gave no response to a field. Its ε∞ was very uneven or far too large, as a level in the gap can make it, and is left out.", "Cell 2's response to a field is kept, but is doubtful. Its gap in r²SCAN is under 0.25 eV on the spectrum's finer mesh, and defect levels often inflate such a cell's ε∞, which here is 7.7.", "HSE06's highest filled and lowest empty levels at Γ, which may be a defect's, lie 0.95, 0.77, 0.66, 1.23 eV apart in the cells. It puts the six levels on each side of the gap 0.43 eV further apart, on average, than r²SCAN does."]}, "run_times": ["melt and quenches on learned NEPs in LAMMPS, and an anneal on PET-MAD-S 1.6, 6 runs (134 to 136 atoms): 5,579 to 7,730 s each on 4 vCPUs (AMD EPYC).", "r²SCAN+rVV10 relaxation in VASP, 6 runs (134 to 136 atoms): 1,006 to 2,780 s each on 16 vCPUs (AMD EPYC, Intel Xeon).", "r²SCAN response to a field in VASP, 3 runs (135 to 136 atoms): 1,773 to 4,320 s each on 16 vCPUs (AMD EPYC).", "r²SCAN+rVV10 force constants in VASP, 3 runs (135 to 136 atoms): 1,512 to 2,163 s each on 16 vCPUs (AMD EPYC).", "r²SCAN+rVV10 elastic constants in VASP, 6 runs (134 to 136 atoms): 1,696 to 3,259 s each on 16 vCPUs (AMD EPYC, Intel Xeon).", "HSE06 levels in VASP, 4 runs (134 to 136 atoms): 265 to 358 s each on 16 vCPUs (AMD EPYC).", "r²SCAN optical spectrum in VASP, 4 runs (134 to 136 atoms): 1,056 to 2,098 s each on 16 vCPUs (AMD EPYC, Intel Xeon).", "r²SCAN response to a field in VASP (again, by damped steps, as the Born charges had missed their sum rule) (136 atoms): 13,735 s on 16 vCPUs (AMD EPYC).", "r²SCAN response to a field in VASP, with no result: 312 s on 16 vCPUs (AMD EPYC)."]}